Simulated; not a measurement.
{"formula": "SrGeO3", "space_group": "P-1", "property": "point defect", "of": {"defect": "Li on Sr's site", "site": ["Sr", "2i", 0.4237, 0.8425, 0.9858]}, "method": {"name": "DD-RSH-CAM supercell at one k-point, with the atoms held where r²SCAN left them after a search in PBEsol, and corrected for its size", "program": "VASP 6.6.1, with our DFT code for the band gap and the permittivities, and pydefect 0.10.1 for the correction", "known_error": "Four deep acceptors' levels were 0.4 to 1.2 eV deeper than measured."}, "notes": ["VASP then ran DD-RSH-CAM on four of the defect's structures and on the perfect cell, with the atoms held. Those are the states that were stable in r²SCAN or might become so, and the hybrid hasn't tested any other charge. The valence-band top is the perfect cell's highest level, moved by r²SCAN's step from its k-point to the true top, and the gap of 7.4 eV is DD-RSH-CAM's by our DFT code. DD-RSH-CAM's share of exact exchange falls from 100% at short range to 33% at long range, which is the inverse of the crystal's electronic permittivity, and is half way between at 0.4 Å.", "This Li has no valence electron left to give once the defect's charge is −1, so at +1 the further holes are on the host's atoms. Only the nearest neighbours are listed, so longer bonds may be left out.", "The remaining notes are on the crystal's structure and ground state.", "The gap in r²SCAN is typically 20 to 30% too narrow, by our tests."], "caution": "Some of these results are doubtful; see the notes after them.", "values": {"host_band_gap_eV": 7.44, "stable_charges": [1, 0, -1], "further_charges_may_be_stable": true, "transition_levels": [{"charges": "+1/0", "above_valence_band_eV": 0.1, "below_conduction_band_eV": 7.34}, {"charges": "0/-1", "above_valence_band_eV": 2.62, "below_conduction_band_eV": 4.82}]}, "structure": {"cell": {"a": 8.664, "b": 9.956, "c": 11.178, "alpha": 73.93, "beta": 89.95, "gamma": 77.87}, "sites": [["Sr", "2i", 0.0681, 0.1484, 0.1562], ["Sr", "2i", 0.1011, 0.1488, 0.5155], ["Sr", "2i", 0.2483, 0.4979, 0.0105], ["Sr", "2i", 0.2486, 0.5023, 0.5087], ["Sr", "2i", 0.4153, 0.8501, 0.3371], ["Sr", "2i", 0.4237, 0.8425, 0.9858], ["Ge", "2i", 0.0032, 0.4952, 0.7507], ["Ge", "2i", 0.1056, 0.7909, 0.2165], ["Ge", "2i", 0.2406, 0.2034, 0.861], ["Ge", "2i", 0.2546, 0.7949, 0.7108], ["Ge", "2i", 0.4, 0.2037, 0.359], ["Ge", "2i", 0.4972, 0.5068, 0.7487], ["O", "2i", 0.0037, 0.5866, 0.86], ["O", "2i", 0.0426, 0.4141, 0.4035], ["O", "2i", 0.0774, 0.8963, 0.635], ["O", "2i", 0.0903, 0.1094, 0.8434], ["O", "2i", 0.1234, 0.6265, 0.178], ["O", "2i", 0.1308, 0.7631, 0.3757], ["O", "2i", 0.1849, 0.3684, 0.7403], ["O", "2i", 0.2308, 0.8965, 0.1409], ["O", "2i", 0.2436, 0.76, 0.8708], ["O", "2i", 0.2507, 0.2393, 0.0035], ["O", "2i", 0.2732, 0.1024, 0.3294], ["O", "2i", 0.3148, 0.6288, 0.6745], ["O", "2i", 0.3675, 0.2398, 0.5009], ["O", "2i", 0.3836, 0.3672, 0.2382], ["O", "2i", 0.4015, 0.8937, 0.6467], ["O", "2i", 0.42, 0.0971, 0.8444], ["O", "2i", 0.4539, 0.5865, 0.3588], ["O", "2i", 0.4949, 0.4154, 0.903]], "relaxed_in": "r²SCAN", "starting_structure": "a measured one from the Crystallography Open Database"}, "ground_state": {"method": "r²SCAN", "program": "our DFT code", "energy_above_hull_meV_per_atom": 0, "magnetic_order": "none"}, "notes_on_the_results": {"notes": ["Charges from +1 to −1 were calculated, in a supercell of 120 atoms whose images lie 11.7 Å apart. There, at one mean-value k-point, away from Γ, VASP relaxed eleven defect structures with PBEsol, and then, with r²SCAN, the best at each charge that the defect held. A relaxation stops, often at its first step in the second functional, once it is predicted to gain under 4 meV more in the first or 8 meV in the second, and that gain is counted. One that runs out of steps may have up to 50 meV left. The size correction (after Kumagai and Oba) uses a static permittivity of 8.2 to 10.4 by axis. Of three sites it is on the one that is lowest at a charge of −1, by 0.24 and 0.66 eV in PBEsol. Its other charges were started only there, and on another site its levels may differ. Of the six sites that Sr has, only three were calculated.", "As the Fermi level rises through the gap, the defect's charge goes from +1 to 0, then −1. (+1/0) lies 0.10 eV above the valence-band top and 7.34 eV below the conduction-band bottom. (0/−1) lies 2.62 eV above the valence-band top and 4.82 eV below the conduction-band bottom.", "Counting from the valence-band top, the study from r²SCAN's energies, in HSE06's gap of 5.2 eV, has (0/−1) at 1.58 eV. That puts (0/−1) 3.67 eV below HSE06's conduction-band bottom. That study's energy at a charge of 0 isn't plain r²SCAN's, whose self-interaction tends to spread a carrier. The trapped hole's energy is taken from its orbital, as calculated in the same structure without that carrier.", "At a charge of −1, it has 4 O at 2.03 to 2.70 Å, where Sr had 6 O at 2.43 to 2.76 Å (of which 2 O are now 3.24 to 3.56 Å away), and lies 0.7 Å off the site. At a charge of 0, with one unpaired electron and 89% of the atoms' spin on one O, it has 4 O at 2.00 to 2.76 Å, where Sr had 6 O at 2.43 to 2.76 Å (of which 2 O are now 3.34 to 3.52 Å away), and lies 0.8 Å off the site. At a charge of +1, it has 5 O at 1.94 to 2.33 Å, where Sr had 6 O at 2.43 to 2.76 Å (of which 1 O is now 3.42 Å away), and lies 0.7 Å off the site, and 3 O atoms have moved 1.0 Å towards the defect's site, and two O have formed a bond of 1.57 Å.", "At a charge of +1, DD-RSH-CAM leaves a force of 2.4 eV/Å, net of any in the perfect cell, on an atom, so that state might gain up to some tenths of an eV by relaxing. With self-interaction taken out, the study in r²SCAN traps a hole 1.58 eV from the valence-band top, at a charge of 0. Methods can differ by half an eV or more on such a carrier, even on one structure.", "No starting structure put a second hole into the first one's distortion, so a state with two may lie lower than any here, which would deepen its level or add one.", "The level (+1/0) lies so near the valence-band top that the charge +1 may not be stable. In the study in r²SCAN, the last hole at a charge of +1 is bound hardly more deeply, if at all, than one that traps itself in the perfect crystal, which gains 0.95 eV with its self-interaction avoided. So it may belong or pass to the host, and that charge may not be stable. In our tests on nine oxides of Zn, Cd or main-group metals, DD-RSH-CAM's gap was always wider than the measured one, by 0.7 eV on average. So this gap may be too wide, and levels may lie nearer one edge or both than is given."]}, "run_times": {"this_property": ["Our DFT code, r²SCAN DFPT permittivity and Born charges with their ground state (60 atoms, 12 k-points, further k-points of its own for the field's response): 2.1 min on 16 vCPUs (Intel Xeon).", "Our DFT code, RPA@r²SCAN dielectric matrix at one q-point with its ground state (60 atoms, 1 k-point, 3,772 empty bands, 100 eV screening cutoff): 3.3 min on 16 vCPUs (AMD EPYC).", "Our DFT code, DD-RSH-CAM single point (60 atoms, 8 k-points): 8.8 min on 32 vCPUs (Intel Xeon).", "Our DFT code, DD-RSH-CAM's screened stand-in single point with band energies (60 atoms, 8 k-points, bands at 1 k-point): 11 min on 32 vCPUs (Intel Xeon).", "Our DFT code, r²SCAN single point (60 atoms, 12 k-points): 23 s on 4 vCPUs (Intel Xeon 6975P-C).", "Our DFT code, HSE06 single point with band energies (60 atoms, 8 k-points, bands at 1 k-point): 7.6 min on 32 vCPUs (Intel Xeon).", "Our DFT code, r²SCAN single point with band energies (60 atoms, 24 k-points, bands at 4 k-points): 90 s on 4 vCPUs (Intel Xeon 6975P-C).", "Our DFT code, r²SCAN DFPT Γ-point phonons, permittivity and Born charges with their ground state (60 atoms, 12 k-points, further k-points of its own for the field's response): 6.8 min on 16 vCPUs (AMD EPYC).", "pydefect, finite-size charge corrections, 22 runs: 2 to 4 s each on 4 vCPUs, summing to 54 s.", "Its runs, timed or not, include those on the perfect crystal, and the semilocal search for the defect's structures."]}}